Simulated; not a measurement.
{"formula": "BaCu2Se2", "space_group": "Pnma", "property": "point defect", "of": {"defect": "Gd on Cu's site", "site": ["Cu", "4c", 0.0555, 0.25, 0.8885]}, "method": {"name": "r²SCAN supercell at one k-point, searched from several starting structures in PBEsol, corrected for its size, and set against HSE06's band edges, with the 4f electrons of Gd held in the core, as many as Gd³⁺ has, but put in the valence for a final correction to the energy", "program": "VASP 6.6.1, with our DFT code for the band edges and the permittivity, and pydefect 0.10.1 for the correction", "known_error": "This sort of defect wasn't checked systematically, but donors' levels deeper than 0.1 eV were 0.4 eV from measured ones on average, and anion vacancies' 0.6 eV; any level at which the 4f shell of Gd gains or loses an electron is missing, and so is any charge that needs one; formation energies were 0.5 eV off for Schottky and Frenkel pairs, nearly all in halides, and a like calculation of neutral oxygen vacancies was 0.8 eV off. The correction for Gd's 4f electrons hasn't been checked against measurement."}, "notes": ["Charges from +2 to 0 were calculated, in a supercell of 60 atoms whose images lie 9.6 Å apart. There, at one mean-value k-point, away from Γ, VASP relaxed eleven defect structures with PBEsol, and then, with r²SCAN, the best at each charge that the defect held. A relaxation stops, often at its first step in the second functional, once it is predicted to gain under 4 meV more in the first or 8 meV in the second, and that gain is counted. One that runs out of steps may have up to 50 meV left. The size correction (after Kumagai and Oba) uses a static permittivity of 15.8 to 17.5 by axis. Of two sites it is on the one that is lowest at a charge of +2, by 0.23 eV in PBEsol. Its other charges were started only there, and on another site its levels may differ.", "Only the nearest neighbours are listed, so longer bonds may be left out.", "The remaining notes are on the crystal's structure and ground state.", "r²SCAN puts Cu's and Ag's filled d levels too high, so such a compound's gap is typically 0.6 to 1.1 eV too narrow, and can close."], "structure": {"cell": {"a": 9.576, "b": 4.198, "c": 10.783}, "sites": [["Ba", "4c", 0.2414, 0.25, 0.1772], ["Cu", "4c", 0.0555, 0.25, 0.8885], ["Cu", "4c", 0.0783, 0.25, 0.4572], ["Se", "4c", 0.341, 0.25, 0.4608], ["Se", "4c", 0.4788, 0.25, 0.8309]], "relaxed_in": "r²SCAN", "starting_structure": "a measured one from the Crystallography Open Database"}, "values": {"host_band_gap_eV": 1.69, "stable_charges": [2, 1, 0], "further_charges_may_be_stable": true, "transition_levels": [{"charges": "+2/+1", "above_valence_band_eV": 1.64, "below_conduction_band_eV": 0.05, "kind": "shallow donor"}, {"charges": "+1/0", "above_valence_band_eV": 1.68, "below_conduction_band_eV": 0.01, "kind": "shallow donor"}], "formation_energy_with_fermi_level_at_valence_band_top_eV": {"+2": 2.94, "+1": 4.58, "0": 6.25}, "formation_energy_with_fermi_level_in_mid_gap_eV": 4.62, "growth_for_these_energies": {"favours_the_defect": "most", "chemical_potentials_from_elements_at_0_K_eV": {"Gd": -5.24, "Cu": 0.0}, "in_equilibrium_with": ["elemental Cu", "solid BaSe from the Materials Project", "solid Cu₃Se₂ from the Materials Project", "solid BaGdCuSe₃ from the Materials Project"]}}, "ground_state": {"method": "r²SCAN", "program": "our DFT code", "energy_above_hull_meV_per_atom": 1, "magnetic_order": "none"}, "notes_on_the_results": {"notes": ["Aligned by the mean electrostatic potential, HSE06's valence-band top lies 0.58 eV below r²SCAN's, and its conduction-band bottom 0.12 eV above r²SCAN's, whose gap is 0.98 eV with the supercell's settings. Unless it is said below, a deep level stays put while those edges move, so its depth changes by that edge's shift.", "The level (+2/+1) is shallow: no deeper state of its electron was found by a search that began in PBEsol, and a hydrogen-like model with a calculated band mass of 0.25 free-electron masses binds it by roughly 0.048 eV. The level (+1/0) is shallow: no deeper state of its electron was found by a search that began in PBEsol, and a hydrogen-like model with a calculated band mass of 0.25 free-electron masses binds it by roughly 0.012 eV.", "At a charge of +2, it has 4 Se at 2.66 to 2.70 Å and 2 Cu at 3.22 Å, where Cu had 4 Se at 2.45 to 2.62 Å and 2 Cu at 3.36 Å.", "The 4f electrons of Gd are held in the core, so any band edge, level or trapping that they would bring is left out. But the competing phases have those electrons in the valence. So VASP repeated the finished supercell that way at a charge of +2, with the atoms held and seven more unpaired electrons, and likewise the ferromagnetic metal. That moved the formation energy by +0.19 eV at +2, which the energies here include. The change at +2 is taken to hold at charges of +1 and 0 too, where Gd's own state is much the same. No run was made at a negative charge, since the search stops where PBEsol shows no level of the defect's own for more electrons, so such a state isn't ruled out.", "The remaining notes are on the crystal's structure and ground state.", "An estimate puts this formula's other structure higher. It rests on a stored DFT result in our DFT code's r²SCAN+D3, shifted by a fit to the scale of our DFT code's r²SCAN. Only the shift depends on a structure that a learned potential relaxed."]}, "run_times": {"this_property": ["Our DFT code, r²SCAN single point (20 atoms, 24 k-points): 17 s on 4 vCPUs (AMD EPYC).", "Our DFT code, HSE06 single point (20 atoms, 63 k-points): 2.5 min on 32 vCPUs (AMD EPYC).", "Our DFT code, r²SCAN single point with band energies (20 atoms, 63 k-points, bands at 4 k-points): 33 s on 4 vCPUs (AMD EPYC).", "Our DFT code, r²SCAN DFPT Γ-point phonons, permittivity and Born charges with their ground state (20 atoms, 60 k-points, 220-point k-mesh for the density and further k-points of its own for the field's response): 11 min on 16 vCPUs (AMD EPYC).", "pydefect, finite-size charge corrections, 9 runs: 2 to 4 s each on 4 vCPUs, summing to 26 s.", "Its runs, timed or not, include those on the perfect crystal, and any on an element, but not those behind its hull of competing phases."]}}